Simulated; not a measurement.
{"formula": "YAu2InGa", "space_group": "P4/nmm", "property": "Bader charges", "method": {"name": "r²SCAN, with Bader's analysis of the density", "program": "our DFT code", "known_error": "In our tests on over 100 crystals, our DFT code's and VASP's mean charges of an element differed by 0.01 e in the median, and by about 0.3 e at most, in perchlorates, where our DFT code's match a calculation with all the electrons."}, "notes": ["Sites are numbered by element in the order of the structure's list, and are given only where an element's atoms differ by 0.05 e or more.", "A Bader charge is not an oxidation state: in a salt it's usually smaller, and in an alloy it also counts how the atoms share the space.", "Our own script averages the atoms' charges, and gives any maximum of the density on a bond between two like atoms of a non-metal or metalloid to those atoms.", "Electrons between the atoms, as in an electride, count as an atom's unless the density has a maximum there.", "The values leave out spin–orbit coupling."], "values": {"mean_charges_e": {"Y": 1.81, "Au": -1.22, "In": 0.33, "Ga": 0.3}, "charges_of_unlike_sites_e": {"Au1": -0.99, "Au2": -1.45}, "mean_basin_volumes_Å3": {"Y": 17.2, "Au": 26.1, "In": 20.7, "Ga": 15.2}}, "structure": {"origin_choice": 2, "cell": {"a": 4.331, "c": 11.24}, "sites": [["Y", "2c", 0.25, 0.25, 0.2288], ["Au", "2a", 0.75, 0.25, 0], ["Au", "2c", 0.25, 0.25, 0.6574], ["In", "2b", 0.75, 0.25, 0.5], ["Ga", "2c", 0.25, 0.25, 0.8747]], "relaxed_in": "r²SCAN", "starting_structure": "a calculated one from the Open Quantum Materials Database"}, "ground_state": {"method": "r²SCAN", "program": "our DFT code", "energy_above_hull_meV_per_atom": 36, "magnetic_order": "none"}, "run_times": {"this_property": ["Our DFT code, r²SCAN single point with Bader charges (10 atoms, 384 k-points): 25 s on 4 vCPUs (AMD EPYC)."]}}